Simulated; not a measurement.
{"fragment": "SiH4", "formula": "SiH4", "covered_by": "F*, 8 in the cell, or 5.1 a nm²", "face": "IrSi(011)", "about": "Part of a network of reactions for the thermal atomic layer deposition of IrSi on itself. The slab was cut from the crystal at rev-vdW-DF2's lattice (a = 5.556, b = 3.295, c = 6.265 Å), and is 7.4 Å thick, with its lowest 50% of atoms held and Si outermost. In rev-vdW-DF2 it had the lowest surface energy, by only 1 to 3%, of 38 endings of 9 low-index faces that aren't polar, each in its smallest cell, at chemical potentials midway between those of the film's equilibria with its two neighbouring solids. In rev-vdW-DF2's tests of this slab with Cl, CO and an adatom, a finer k-mesh than the energies' moved an energy of adsorption by up to 0.03 eV (1.6%), and more held layers by 0.07 eV (4.1%), where the percentages are of those energies' mean size.", "method": "Plane-wave PAW DFT in our DFT code. rev-vdW-DF2 made the structures and vibrations, from starts that learned potentials proposed, and r²SCAN+rVV10, optB88-vdW and RPBE are single points on those structures. optB88-vdW is close kin to rev-vdW-DF2, so their agreement shows little. RPBE has no dispersion, so it binds large fragments too weakly, to the slab and to each other. A star marks what is adsorbed. Energies are electronic, with no zero-point energy unless they say so. PET-MAD ran with D3 dispersion. The slab is Ir48Si48, with its lowest 48 atoms held, in a cell of 1.57 nm² by 25 Å, with a dipole correction. Its k-mesh is 2×2 shifted for structures and 2×2 shifted for energies, which are extrapolated from a Gaussian smearing of 0.2 eV. Each energy had a search for lower electronic states. rev-vdW-DF2's also tested for a magnet, and the other methods have spin only where it found one. In a bond or a structure the slab's atoms are marked (s) and the layer's (l), and z is from the slab's highest atom under the layer alone. Atoms count as bonded within 1.22 times the sum of their covalent radii plus 0.1 Å, and hollows of different stacking aren't told apart. Wavenumbers are with the slab held still, so by the reduced mass the stretch of a bond to one of its atoms is too low, by up to about half where that atom is much the lighter. The layer is held still too, so the stretch of a heavy atom's bond to one of its light atoms can be several times too low. The layer's copies are spectators, and whatever the equation names is added to them. Every structure has that same count, which stay whole on the slab but are arranged anew, and its energy is taken against the layer alone, as its own search arranged it, which needn't be the lowest way. What is added can squeeze the spectators into the rest of a small cell, which can cost more than on a wide face at this coverage. Only a metal atom that is added, bare or in a complex, may bond to spectators, and not if one of its ligands is their like. Any other bond to one counts as another species, and so as another step. Whether such a layer would form, or last at a process's temperature, isn't tested here.", "the_layer_alone_in_rev-vdW-DF2": {"copies_by_their_bonds": {"F to 1 Si": 8}}, "known_errors": ["Against 9 binding energies of H, O and small molecules on Ru, Rh and Ir, derived from measurements, the mean absolute error was 0.33 eV (29% of the mean size) in rev-vdW-DF2, 0.49 (43%) in r²SCAN+rVV10, 0.33 (29%) in optB88-vdW and 0.29 (25%) in RPBE. In rev-vdW-DF2, all of them were too strong. RPBE's error is mostly that of NH₃ and two alkanes, which it binds too weakly or not at all. In rev-vdW-DF2, 7 differences between them of over 0.2 eV (0.61 on average) were 25% off, and 100% had the right sign. So rev-vdW-DF2 missed our pass mark (0.2 eV and 25%, with differences under 50% off and 85% right in sign). Trends between faces are barely tested. No measured case had a halogen, a precursor or a large ligand, or was on Mo or a compound.", "That check is of clean faces. Among spectators only two values were checked, water's binding among O on Ru and CO's barrier to burning among O on Rh (with 0.44 of a layer, against the measured 0.5), and the mean absolute error was 0.18 eV (20% of the mean size) in rev-vdW-DF2, 0.33 (37%) in r²SCAN+rVV10, 0.18 (21%) in optB88-vdW and 0.27 (30%) in RPBE. These are too few for a pass.", "A lower arrangement may exist. A fragment that is no step's reactant has seldom had such a start.", "Of 161 random states and tops on covered faces, a search twice as long from another seed found one lower by over 0.1 eV for 29 (18%), by 1.12 eV at most, and only a higher one for 25. It found one for 1 of the 2 that had none.", "In 14 random cases with no spin in the narrower cells, VASP's r²SCAN+rVV10 gave the saddles' heights over their two ends within 0.008 eV of this program's on average (1.0% of their mean size), and 0.04 eV at worst."], "search": "The learned potential PET-MAD relaxed 56 starts, and then 32 changes to the lowest. The starts brought the free molecule down onto the layer or into a hole in it, or took its poses from the clean face, so a lower form may lie behind a barrier. Some were set aside, as a spectator rose out of contact with the slab (12 starts); it broke up (7 starts); it bonded to a spectator (1 start). Another learned potential relaxed the lowest again. DFT relaxed 3 of the proposed structures.", "reaction": "SiH4(g) → SiH4*", "its_energy_eV": {"covered": {"rev-vdW-DF2": -0.55, "r²SCAN+rVV10": -0.6, "optB88-vdW": -0.6, "RPBE": 0.03, "range": "0.63 eV, 142% of their mean size (0.05 eV without RPBE)", "signs": "too near zero to tell"}}, "in_rev-vdW-DF2": {"bonded": "H to 1 Ir", "bonds_to_the_slab_Å": {"H4–Ir(s)": [1.88]}, "own_bonds_Å": {"Si1–H2": 1.48, "Si1–H3": 1.49, "Si1–H4": 1.57, "Si1–H5": 1.48}, "bader_charge_e": 0.18, "bader_charges_e": {"Si1": 2.59, "H2": -0.62, "H3": -0.62, "H4": -0.55, "H5": -0.62}, "work_function_eV": {"the_layer_alone": 6.68, "with_it": 6.23}, "wavenumbers_cm-1": "50 91 149 202 238 268 756 762 822 904 922 1858 2189 2220 2240", "to_the_nearest_spectators_Å": ["Si1–F(l) 3.20", "Si1–F(l) 3.22", "Si1–F(l) 3.27"], "structure_Å": "Si1 0.00 0.00 2.60; H2 -0.81 1.03 3.28; H3 1.46 0.17 2.81; H4 -0.20 0.20 1.06; H5 -0.48 -1.38 2.85; Ir(s) -0.50 0.75 -0.71; F(l) 1.81 -2.44 1.58; F(l) -3.02 0.55 1.61; F(l) -0.10 3.12 1.62"}, "notes": ["So that value says nothing of the layer's effect, and isn't given."], "doubts": ["Some of these results are doubtful; see the notes after them."], "notes_on_the_results": {"doubts": ["In rev-vdW-DF2 1 of 3 starts of SiH4* didn't stay as they were. The lowest of those became SiH3* + H*, 0.12 eV below the given state, which may be short-lived.", "On PET-MAD 20 of 56 starts of SiH4* broke up, so it may split where it reaches the slab, as most of those starts put it in a ready hole in the layer. Its state is only the lowest that stayed whole."]}, "run_times": ["a search for a fragment's layers with the learned potential PET-MAD (120 atoms): 2,787 s on 16 vCPUs (AMD EPYC).", "anneals by molecular dynamics, and relaxations with a learned potential, and not DFT (104 atoms): 129 s on one shared H100.", "relaxations with a learned potential, and not DFT, 2 runs (104 to 109 atoms): 2 to 3 s each on one shared H100.", "rev-vdW-DF2 relaxation of a slab in our DFT code, 4 runs (104 to 109 atoms): 118 to 563 s each on 16 vCPUs (AMD EPYC, Intel Xeon).", "rev-vdW-DF2 single point on a slab in our DFT code, with a search for lower electronic states, 4 runs (104 to 109 atoms): 55 to 395 s each on 16 vCPUs (AMD EPYC, Intel Xeon).", "a search for a fragment's poses with the learned potential PET-MAD (101 atoms): 160 s on 16 vCPUs (AMD EPYC).", "a search for a fragment's poses among spectators with the learned potential PET-MAD (109 atoms): 566 s on 16 vCPUs (Intel Xeon).", "r²SCAN+rVV10 single point on a slab in our DFT code, with a search for lower electronic states, 2 runs (104 to 109 atoms): 170 to 221 s each on 16 vCPUs (AMD EPYC, Intel Xeon).", "optB88-vdW single point on a slab in our DFT code, with a search for lower electronic states, 2 runs (104 to 109 atoms): 36 to 58 s each on 16 vCPUs (AMD EPYC).", "RPBE single point on a slab in our DFT code, with a search for lower electronic states, 2 runs (104 to 109 atoms): 49 to 82 s each on 16 vCPUs (AMD EPYC, Intel Xeon).", "rev-vdW-DF2 force constants of an adsorbate by finite differences in our DFT code (109 atoms): 484 s on 16 vCPUs (AMD EPYC)."]}